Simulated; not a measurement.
{"formula": "HgCdI4", "space_group": "P-4m2", "property": "spin–orbit splittings at the band edges", "method": {"name": "r²SCAN with spin–orbit coupling", "program": "dft", "known_error": "In our tests on 11 semiconductors with no atom heavier than tellurium, r²SCAN's split-off energies were typically 5% under the measured ones (in Carrier and Wei, arXiv:cond-mat/0403409), while its gaps are usually too narrow, and its spin splittings have had only one test against measurement (Sakano et al., arXiv:1205.3005)."}, "notes": ["The bands, and so the gap, were made self-consistent with spin–orbit coupling, with no atom moved.", "Coordinates of k are in the reciprocal axes of the conventional cell.", "The remaining notes are on the crystal's structure and ground state.", "The gap of a halide in r²SCAN+rVV10 is typically 25 to 35% too narrow, by our tests.", "With spin–orbit coupling a gap in r²SCAN+rVV10 is usually too narrow, so it needn't be nearer the real one than the gap without."], "caution": "Some of these results are doubtful; see the notes after them.", "values": {"r²SCAN_gap_without_the_coupling_eV": 1.92, "r²SCAN_gap_with_the_coupling_eV": 1.63, "valence_top_at": "near k = (0.01, 0.01, 0)", "conduction_bottom_at": "near k = (0.01, 0.01, 0)", "valence_spin_splitting_meV": 5, "valence_spin_splitting_coefficient_α_eV_Å": 0.18, "conduction_spin_splitting_meV": 8, "conduction_spin_splitting_coefficient_α_eV_Å": 0.27}, "structure": {"cell": {"a": 4.391, "c": 12.59}, "sites": [["Hg", "1a", 0, 0, 0], ["Cd", "1c", 0.5, 0.5, 0.5], ["I", "2g", 0, 0.5, 0.1405], ["I", "2g", 0, 0.5, 0.6386]], "relaxed_in": "r²SCAN+rVV10", "starting_structure": "a calculated one from the Open Quantum Materials Database"}, "ground_state": {"method": "r²SCAN+rVV10", "program": "dft", "energy_above_hull_meV_per_atom": 17, "magnetic_order": "none"}, "notes_on_the_results": {"notes": ["Without the coupling, the valence edge at Γ has three levels within 380 meV. With it, the second pair of levels there lies 206 meV lower than the first, and the third 685 meV lower. The closest fit to one threefold level has a split-off energy of 473 meV. That doesn't count as a value, since levels so far apart may be unrelated, and fit by chance.", "Without the coupling, the conduction edge isn't a threefold level that lies clear of the other bands, so it gets no split-off energy.", "Spins at the valence edge: the band's two branches lie 5.1 meV apart. The edge lies 0.014 Å⁻¹ from Γ, where time reversal makes them meet, and under 1 meV higher than the band there. Near Γ they part by 2αk, with a linear coefficient α of 0.18 eV Å across [0 0 1] and next to nothing along it. The two branches carry next to no spin.", "Spins at the conduction edge: the band's two branches lie 7.5 meV apart. The edge lies 0.014 Å⁻¹ from Γ, where time reversal makes them meet, and under 1 meV lower than the band there. Near Γ they part by 2αk, with a linear coefficient α of 0.27 eV Å across [0 0 1] and next to nothing along it. The spins turn the opposite way to k as k goes round the point, in Dresselhaus's pattern. Their component along any one axis makes up at most 50% of their squared length, with each direction of k weighted by its splitting squared. Rashba's pattern makes up 0% of the spins' squared length, with the same weights."]}, "run_times": {"this_property": ["r²SCAN single point, 2 runs (6 atoms): 6 s (36 k-points) and 11 s (144 k-points) on 4 vCPUs (AMD EPYC).", "r²SCAN single point with band energies, 2 runs (6 atoms, 36 k-points): 6 s (bands at 3 k-points) and 18 s (bands at 40 k-points) on 4 vCPUs.", "r²SCAN+SOC single point with band energies (6 atoms, 36 k-points, with a search for the band edges over many further k-points): 21 s on 16 vCPUs (AMD EPYC).", "Together these used 8.3 vCPU-minutes."]}}